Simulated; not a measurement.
{"formula": "Y2Ni16Al", "space_group": "R3m", "property": "magnetic ground state among collinear orders", "method": {"name": "r²SCAN", "program": "dft", "known_error": "On metals of V to Ni other than oxides and halides in our tests, it told rightly whether a magnet has a net moment or is an antiferromagnet in 82 of 96, made strong magnets' net moments 14% too large on average, and gave moments to 13 of 22 that have no magnetic order. Its competing phases and elements may have used any of our builds. Put on one zero, their energies agreed within 0.13 meV per atom in nine of ten, but about one magnetic run in fifty ended in another state."}, "notes": ["The moments are spins alone, and a site's is that within a sphere whose radius is about 0.4 of its atom's shortest bond.", "A label such as Y1 counts that element's sites, in the structure's order.", "Moments that are too large can reverse the polarisation's sign, as they do in iron.", "In our tests r²SCAN made most magnetic metals' net moments too large, a few by over half. A weak moment can be several times too large, and even a large one may not be real."], "caution": "Some of these results are doubtful; see the notes after them.", "values": {"magnetic_order": "ferromagnetic", "kind_of_order_is_decided_in_this_method": true, "net_moment_μB_per_formula_unit": 6.26, "magnetisation_T": 0.31, "site_moments_μB": {"Y1": -0.08, "Y2": -0.08, "Ni1": 0.32, "Ni2": 0.46, "Ni3": 0.49, "Ni4": 0.47, "Ni5": 0.49}, "spin_polarisation_at_fermi_level_percent": -64, "list_of_orders": [{"order": "parallel spins", "energy_meV_per_magnetic_atom": 0}, {"order": "spins opposed in 1/3 of the Ni2–Ni4 pairs at 2.36 Å, 1/3 of the Ni4–Ni5 pairs at 2.37 Å and 1/3 of the Ni5–Ni5 pairs at 4.05 Å (0.2 to 0.5 μB on only 3/4 of the Ni)", "energy_meV_per_magnetic_atom": 23}, {"order": "spins opposed in none of the Ni2–Ni4 pairs at 2.36 Å, all of the Ni4–Ni5 pairs at 2.37 Å, all of the Ni2–Ni3 pairs at 3.75 Å, all of the Ni1–Ni5 pairs at 4.03 Å and all of the Ni5–Ni5 pairs at 4.05 Å (0.3 μB on Ni)", "energy_meV_per_magnetic_atom": 26}]}, "structure": {"cell": {"a": 8.219, "c": 12.031}, "sites": [["Y", "3a", 0, 0, 0], ["Y", "3a", 0, 0, 0.3126], ["Ni", "3a", 0, 0, 0.552], ["Ni", "9b", 0.1654, 0.8346, 0.8309], ["Ni", "9b", 0.1675, 0.8325, 0.1423], ["Ni", "9b", 0.1677, 0.8323, 0.4873], ["Ni", "18c", -0.0002, 0.2957, 0.653], ["Al", "3a", 0, 0, 0.7436]], "relaxed_in": "r²SCAN", "starting_structure": "a calculated one from the Alexandria database"}, "ground_state": {"method": "r²SCAN", "program": "dft", "energy_above_hull_meV_per_atom": 31}, "notes_on_the_results": {"notes": ["By their coarse meshes of k-points, the list's energies can be several meV off.", "The polarisation is averaged over about 0.1 eV, and is negative since it favours the minority spin.", "This is the lowest state found from 31 collinear starts. The list's distances and energies, per Ni, are from rougher runs with fewer k-points, on the structure relaxed from parallel spins. The list leaves out further states, from +26 up."]}}